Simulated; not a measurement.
{"formula": "Ba2GaBi5", "space_group": "I4mm", "property": "orbital make-up of the electronic states", "method": {"name": "r²SCAN+rVV10, with Löwdin's projections of the states", "program": "our DFT code", "known_error": "In our tests on 61 crystals, our DFT code and VASP agreed within 0.05 eV on a centre and 1 point on a share nine times in ten, but another choice of orbitals often changes a share by 10 to 60% of itself, and typically moves a centre by 0.1 eV, or by 0.3 for an early metal's d and 0.7 for a metal's p."}, "notes": ["Our DFT code projects the states on free atoms' orbitals, made orthogonal by Löwdin's method, and our own script averages over energy, so counts and shares are approximate.", "A shell's centre is the mean energy of the middle 80% of its filled states, over all its element's atoms, and its marks are the means around their 10% and 90% points. Its count includes its share of the bonds, so a formally empty shell has one too.", "Energies are from the Fermi level, and states are counted down to −17 eV. A shell may have gaps between its marks, so its centre is a mean and needn't be a level. Weight in a distant band can pull a mark far out, and the centre too.", "Densities of states are of both spins, and are converged to about 5%, except beside narrow peaks and in dips. Those at the Fermi level are averaged over about 0.1 eV, so beside a steep edge they take in its tail.", "The rest of the states lies in shells that aren't named, such as most elements' outer s, or in no orbital, as between the atoms. Most metals' empty p shells aren't projected on, so their neighbours' counts and shares take in part of that weight.", "The empty d shell of Ba is projected on for the shares, and not for the counts.", "The d shell of Ba is wide enough to take in part of the neighbours' states, so its weight at the Fermi level can be too high.", "These states are calculated without spin–orbit coupling, which would split Ba 5p and Bi 6p."], "caution": "The crystal's structure or ground state is in some doubt; see the notes after the results.", "structure": {"cell": {"a": 7.235, "c": 10.715}, "sites": [["Ba", "4b", 0, 0.5, 0], ["Ga", "2a", 0, 0, 0.1056], ["Bi", "2a", 0, 0, 0.3913], ["Bi", "8c", 0.2251, 0.2251, 0.7481]], "relaxed_in": "r²SCAN+rVV10", "starting_structure": "a calculated one from the Alexandria database"}, "values": {"filled_shells": {"Ba 5p": {"electrons_per_atom": 6.0, "centre_eV": -14.09, "lower_mark_eV": -14.2, "upper_mark_eV": -13.6}, "Ga 4s": {"electrons_per_atom": 1.7, "centre_eV": -5.12, "lower_mark_eV": -7.0, "upper_mark_eV": -1.3}, "Ga 4p": {"electrons_per_atom": 1.9, "centre_eV": null, "lower_mark_eV": null, "upper_mark_eV": -0.7}, "Bi 6s": {"electrons_per_atom": 1.9, "centre_eV": -10.82, "lower_mark_eV": -12.5, "upper_mark_eV": -7.0}, "Bi 6p": {"electrons_per_atom": 3.5, "centre_eV": -2.44, "lower_mark_eV": -6.0, "upper_mark_eV": -0.7}}, "states_at_the_fermi_level_per_eV_per_atom": 0.48, "mean_states_per_eV_per_atom_in_ranges_from_the_fermi_level": {"−1.5 to 0 eV": 0.53, "−0.3 to 0 eV": 0.41, "0 to 0.3 eV": 0.54, "0 to 1.5 eV": 0.52}, "shares_at_the_fermi_level_percent": {"Bi 6p": 68, "Ba 5d": 15, "Bi 6s": 6, "Ga 4p": 5, "Ga 4s": 2, "the rest": 4}, "states_at_the_fermi_level_per_eV_per_atom_of_its_element": {"Ba 5d": 0.28, "Ga 4s": 0.077, "Ga 4p": 0.21, "Bi 6s": 0.045, "Bi 6p": 0.52}}, "ground_state": {"method": "r²SCAN+rVV10", "program": "our DFT code", "energy_above_hull_meV_per_atom": 109, "magnetic_order": "none"}, "notes_on_the_results": {"notes": ["Part of Ga 4p lies far down, among the s bands, which pull its lower mark down to −11.3 eV, and can pull its centre too, which comes out at −2.92 eV, so neither is given as a value.", "Within 1.5 eV of the Fermi level the density of states, per eV and atom and averaged over about 0.1 eV, is highest (0.82) at the lower end of that range. Within 1.5 eV of the Fermi level it is lowest (0.26) at +0.75 eV.", "The remaining notes are on the crystal's structure and ground state.", "The crystal's relaxation moved far from the starting structure.", "Started from a learned potential's guess instead, DFT relaxes the crystal into another form, with space group I4mm and 33.20 Å³ per atom, which is 16 meV per atom lower, and which the energy above the hull doesn't count."]}, "run_times": {"this_property": ["Our DFT code, r²SCAN+rVV10 single point with density of states, 2 runs (8 atoms, 7×7×7 k-mesh, 12×12×12 k-mesh for the density of states): 52 to 62 s each on 16 vCPUs (AMD EPYC).", "Of these, the runs added for the analysis of the shells (methods run: r²SCAN+rVV10) used 17 vCPU-minutes.", "Of these, the runs added for the analysis of the Fermi level (methods run: r²SCAN+rVV10) used 14 vCPU-minutes.", "A calculation may also rest on runs that weren't added for it."]}}